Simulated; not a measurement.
{"formula": "VPdAu", "space_group": "C2/c", "property": "magnetic ground state among collinear orders", "method": {"name": "r²SCAN", "program": "dft", "known_error": "On metals of V to Ni other than oxides and halides in our tests, it told rightly whether a magnet has a net moment or is an antiferromagnet in 82 of 96, made strong magnets' net moments 14% too large on average, and gave moments to 13 of 22 that have no magnetic order. Its competing phases and elements may have used any of our builds. Put on one zero, their energies agreed within 0.13 meV per atom in nine of ten, but about one magnetic run in fifty ended in another state."}, "notes": ["The moments are spins alone, and a site's is that within a sphere whose radius is about 0.4 of its atom's shortest bond.", "The values with spin–orbit coupling rest on a further run, with no atom moved and the spins started along c. All the others leave it out.", "Plain r²SCAN's moments in the antiferromagnetic metals that we tested were about right where the measured ones are large, but 1 to 2 μB too high where those are about 2 μB or less. Plain r²SCAN also gives moments, small or large, to many metals that have no magnetic order.", "r²SCAN's large moments on V made several metals' volumes over 5% too large in our tests."], "caution": "Some of these results are doubtful; see the notes after them.", "structure": {"cell": {"a": 4.781, "b": 8.437, "c": 4.771, "beta": 105.8}, "sites": [["V", "4e", 0, 0.2472, 0.25], ["Pd", "4e", 0, 0.9131, 0.25], ["Au", "4e", 0, 0.5881, 0.25]], "relaxed_in": "r²SCAN", "starting_structure": "a calculated one from the Alexandria database"}, "values": {"magnetic_order": "antiferromagnetic", "kind_of_order_is_decided_in_this_method": true, "net_moment_μB_per_formula_unit": 0.0, "site_moments_μB": {"V": [1.94, -1.94], "Pd": [0.08, -0.08]}, "with_spin_orbit": {"sizes_of_spin_moments_μB": {"V": 1.92}}, "without_it_on_the_same_k_points": {"sizes_of_spin_moments_μB": {"V": 1.94}}, "list_of_orders": [{"order": "the ground state's order (spins opposed in all of the V–V pairs at 2.88 Å, all at 3.81 Å, none at 4.81 Å and all at 4.85 Å)", "energy_meV_per_magnetic_atom": -204}, {"order": "spins opposed in all of the V–V pairs at 2.88 Å, all at 3.81 Å, all at 4.81 Å and none at 4.85 Å", "energy_meV_per_magnetic_atom": -203}, {"order": "spins opposed in all of the V–V pairs at 2.88 Å, none at 3.81 Å, half at 4.81 Å and half at 4.85 Å", "energy_meV_per_magnetic_atom": -151}, {"order": "spins opposed in none of the V–V pairs at 2.88 Å, none at 3.81 Å, all at 4.81 Å and all at 4.85 Å", "energy_meV_per_magnetic_atom": -137}, {"order": "parallel spins", "energy_meV_per_magnetic_atom": 0}]}, "ground_state": {"method": "r²SCAN", "program": "dft", "energy_above_hull_meV_per_atom": 0}, "notes_on_the_results": {"notes": ["By their coarse meshes of k-points, the list's energies can be several meV off.", "Spins are opposed in all of the V–V pairs at 2.88 Å and in all at 3.81 Å. The spins form alternating (100) layers, 2.3 Å apart.", "This is the lowest state found from 19 collinear starts. The list's distances and energies, per V, are from rougher runs with fewer k-points, on one structure close to the final one. With the two compared states relaxed and with the full k-points, this state lies 187 meV per V below parallel spins. The list leaves out further states, from −136 up."]}}